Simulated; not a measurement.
{"series": "on amorphous SiO₂ with 4.1 OH per nm²: Si(OEt)₄ loses one OEt after another, the first as it arrives from the gas", "what_changes": "the number of ligands already lost", "about": "These values are gathered from the members' own records, and the series may have further members that aren't given here. A pair of members is compared in the methods that have both. The methods disagree on it if two put it in opposite orders, each by more than any stated margin, and it's otherwise too close to tell if one is within that margin. Signs are counted likewise. A percentage is null where the mean size is within the margin. Agreement between methods doesn't show that they're right.", "quantities": [{"quantity": "the barrier from the lowest earlier minimum on the surface to the saddle, in eV", "methods_and_checks": [{"for": ["0"], "about": "Plane-wave PAW DFT on slabs in the DFT code, with no zero-point terms. A learned potential proposed the structures, r²SCAN+rVV10 converged them, and any other method is a single point on those. This sort of step missed our check against measurements. Against 4 measured apparent activation energies, of silanes with silica's OH and of water with Al–CH₃, with zero-point terms added, r²SCAN+rVV10 was off by 0.27 eV on average (31% of their mean size), and too low in 2. On the same structures the error was 0.26 eV (30%) in HSE06-D3(BJ), 0.28 eV (33%) in rev-vdW-DF2, 0.48 eV (56%) in RPBE. Of 5 differences over 0.3 eV between those cases, r²SCAN+rVV10 had the right sign in 3, and was off by 0.45 eV (55%) on average. One reference was measured in supercritical CO₂, and one is our slope through two measured rates. No barrier of a metal precursor, or on a nitride, was checked. As a rough test of energies, one molecule's ligand exchanges in r²SCAN+rVV10 released this share of a whole cycle's measured heat, which includes the film's condensation: 72% for Al₂O₃. RPBE has no dispersion term, so can put a state that dispersion binds, as it does a large adsorbed molecule, far too high. The methods' agreement is therefore also counted without it."}, {"for": ["1", "2"], "about": "Plane-wave PAW DFT on slabs in the DFT code, with no zero-point terms. A learned potential proposed the structures, r²SCAN+rVV10 converged them, and any other method is a single point on those. This sort of step missed our check against measurements. Against 4 measured apparent activation energies, of silanes with silica's OH and of water with Al–CH₃, with zero-point terms added, r²SCAN+rVV10 was off by 0.27 eV on average (31% of their mean size), and too low in 2. On the same structures the error was 0.26 eV (30%) in HSE06-D3(BJ), 0.28 eV (33%) in rev-vdW-DF2, 0.48 eV (56%) in RPBE. Of 5 differences over 0.3 eV between those cases, r²SCAN+rVV10 had the right sign in 3, and was off by 0.45 eV (55%) on average. One reference was measured in supercritical CO₂, and one is our slope through two measured rates. No barrier of a metal precursor, or on a nitride, was checked. As a rough test of energies, one molecule's ligand exchanges in r²SCAN+rVV10 released this share of a whole cycle's measured heat, which includes the film's condensation: 72% for Al₂O₃. RPBE has no dispersion term, so can put a state that dispersion binds, as it does a large adsorbed molecule, far too high. The methods' agreement is therefore also counted without it. A value “on a cluster” is a hybrid's on the slab, corrected to the named method on a cluster that is cut from it, and so isn't independent of that hybrid's."}], "members": [{"member": "0", "note": "It lies at whichever site of one amorphous patch its own search chose, so a difference from another member can be that of their sites.", "r²SCAN+rVV10": 1.36, "HSE06-D3(BJ)": 1.51, "rev-vdW-DF2": 1.39, "RPBE": 1.5, "ωB97M-V": 1.47}, {"member": "1", "note": "Its first exchange was kept to paired silanols, and so may be at another site than that exchange's own record has. It lies at whichever site of one amorphous patch its own search chose, so a difference from another member can be that of their sites.", "r²SCAN+rVV10": 1.2, "CCSD(T) on a cluster": 1.41, "HSE06-D3(BJ)": 1.32, "rev-vdW-DF2": 1.18, "RPBE": 1.57, "ωB97M-V": 1.38}, {"member": "2", "note": "Its own record lists a doubt. Its step draws two distant sites together, and its energies may be far lower at a closer pair. Its first exchange was kept to paired silanols, and so may be at another site than that exchange's own record has. It lies at whichever site of one amorphous patch its own search chose, so a difference from another member can be that of their sites.", "r²SCAN+rVV10": 1.81, "CCSD(T) on a cluster": 1.87, "HSE06-D3(BJ)": 1.87, "rev-vdW-DF2": 1.72, "RPBE": 2.07, "ωB97M-V": 1.8}], "agreement": {"margin": 0.03, "all methods but RPBE and CCSD(T) on a cluster": {"on_each_member's_sign": {"agree": 3, "disagree": 0}, "on_each_pair's_order": {"agree": 3, "disagree": 0}}, "all methods": {"on_each_member's_sign": {"agree": 3, "disagree": 0}, "on_each_pair's_order": {"agree": 2, "disagree": 1}}, "HSE06-D3(BJ) against r²SCAN+rVV10": {"on_each_member's_sign": {"agree": 3, "disagree": 0}, "on_each_pair's_order": {"agree": 3, "disagree": 0}, "mean_difference": 0.11, "mean_absolute_difference_as_percent_of_the_mean_size": 7.6, "mean_absolute_difference_in_changes_between_members_as_percent_of_their_mean_size": 14.8}, "rev-vdW-DF2 against r²SCAN+rVV10": {"on_each_member's_sign": {"agree": 3, "disagree": 0}, "on_each_pair's_order": {"agree": 3, "disagree": 0}, "mean_difference": -0.0267, "mean_absolute_difference_as_percent_of_the_mean_size": 3.2, "mean_absolute_difference_in_changes_between_members_as_percent_of_their_mean_size": 19.7}, "ωB97M-V against r²SCAN+rVV10": {"on_each_member's_sign": {"agree": 3, "disagree": 0}, "on_each_pair's_order": {"agree": 3, "disagree": 0}, "mean_difference": 0.0933, "mean_absolute_difference_as_percent_of_the_mean_size": 6.9, "mean_absolute_difference_in_changes_between_members_as_percent_of_their_mean_size": 31.1}, "RPBE against r²SCAN+rVV10": {"on_each_member's_sign": {"agree": 3, "disagree": 0}, "on_each_pair's_order": {"agree": 2, "disagree": 1}, "mean_difference": 0.257, "mean_absolute_difference_as_percent_of_the_mean_size": 17.6, "mean_absolute_difference_in_changes_between_members_as_percent_of_their_mean_size": 37.7}, "CCSD(T) on a cluster against r²SCAN+rVV10": {"on_each_member's_sign": {"agree": 2, "disagree": 0}, "on_each_pair's_order": {"agree": 1, "disagree": 0}, "mean_difference": 0.135, "mean_absolute_difference_as_percent_of_the_mean_size": 9.0, "mean_absolute_difference_in_changes_between_members_as_percent_of_their_mean_size": 24.6}}}, {"quantity": "the largest rise on the whole way from the reactants to the products, any desorption included, in eV", "methods_and_checks": [{"for": ["0"], "about": "Plane-wave PAW DFT on slabs in the DFT code, with no zero-point terms. A learned potential proposed the structures, r²SCAN+rVV10 converged them, and any other method is a single point on those. This sort of step missed our check against measurements. Against 4 measured apparent activation energies, of silanes with silica's OH and of water with Al–CH₃, with zero-point terms added, r²SCAN+rVV10 was off by 0.27 eV on average (31% of their mean size), and too low in 2. On the same structures the error was 0.26 eV (30%) in HSE06-D3(BJ), 0.28 eV (33%) in rev-vdW-DF2, 0.48 eV (56%) in RPBE. Of 5 differences over 0.3 eV between those cases, r²SCAN+rVV10 had the right sign in 3, and was off by 0.45 eV (55%) on average. One reference was measured in supercritical CO₂, and one is our slope through two measured rates. No barrier of a metal precursor, or on a nitride, was checked. As a rough test of energies, one molecule's ligand exchanges in r²SCAN+rVV10 released this share of a whole cycle's measured heat, which includes the film's condensation: 72% for Al₂O₃. RPBE has no dispersion term, so can put a state that dispersion binds, as it does a large adsorbed molecule, far too high. The methods' agreement is therefore also counted without it."}, {"for": ["1", "2"], "about": "Plane-wave PAW DFT on slabs in the DFT code, with no zero-point terms. A learned potential proposed the structures, r²SCAN+rVV10 converged them, and any other method is a single point on those. This sort of step missed our check against measurements. Against 4 measured apparent activation energies, of silanes with silica's OH and of water with Al–CH₃, with zero-point terms added, r²SCAN+rVV10 was off by 0.27 eV on average (31% of their mean size), and too low in 2. On the same structures the error was 0.26 eV (30%) in HSE06-D3(BJ), 0.28 eV (33%) in rev-vdW-DF2, 0.48 eV (56%) in RPBE. Of 5 differences over 0.3 eV between those cases, r²SCAN+rVV10 had the right sign in 3, and was off by 0.45 eV (55%) on average. One reference was measured in supercritical CO₂, and one is our slope through two measured rates. No barrier of a metal precursor, or on a nitride, was checked. As a rough test of energies, one molecule's ligand exchanges in r²SCAN+rVV10 released this share of a whole cycle's measured heat, which includes the film's condensation: 72% for Al₂O₃. RPBE has no dispersion term, so can put a state that dispersion binds, as it does a large adsorbed molecule, far too high. The methods' agreement is therefore also counted without it. A value “on a cluster” is a hybrid's on the slab, corrected to the named method on a cluster that is cut from it, and so isn't independent of that hybrid's."}], "members": [{"member": "0", "note": "It lies at whichever site of one amorphous patch its own search chose, so a difference from another member can be that of their sites.", "r²SCAN+rVV10": 1.36, "HSE06-D3(BJ)": 1.51, "rev-vdW-DF2": 1.39, "RPBE": 1.5, "ωB97M-V": 1.47}, {"member": "1", "note": "Its first exchange was kept to paired silanols, and so may be at another site than that exchange's own record has. It lies at whichever site of one amorphous patch its own search chose, so a difference from another member can be that of their sites.", "r²SCAN+rVV10": 1.2, "CCSD(T) on a cluster": 1.41, "HSE06-D3(BJ)": 1.32, "rev-vdW-DF2": 1.18, "RPBE": 1.57, "ωB97M-V": 1.38}, {"member": "2", "note": "Its own record lists a doubt. Its step draws two distant sites together, and its energies may be far lower at a closer pair. Its first exchange was kept to paired silanols, and so may be at another site than that exchange's own record has. It lies at whichever site of one amorphous patch its own search chose, so a difference from another member can be that of their sites.", "r²SCAN+rVV10": 1.81, "CCSD(T) on a cluster": 1.87, "HSE06-D3(BJ)": 1.87, "rev-vdW-DF2": 1.72, "RPBE": 2.07, "ωB97M-V": 1.8}], "agreement": {"margin": 0.03, "all methods but RPBE and CCSD(T) on a cluster": {"on_each_member's_sign": {"agree": 3, "disagree": 0}, "on_each_pair's_order": {"agree": 3, "disagree": 0}}, "all methods": {"on_each_member's_sign": {"agree": 3, "disagree": 0}, "on_each_pair's_order": {"agree": 2, "disagree": 1}}, "HSE06-D3(BJ) against r²SCAN+rVV10": {"on_each_member's_sign": {"agree": 3, "disagree": 0}, "on_each_pair's_order": {"agree": 3, "disagree": 0}, "mean_difference": 0.11, "mean_absolute_difference_as_percent_of_the_mean_size": 7.6, "mean_absolute_difference_in_changes_between_members_as_percent_of_their_mean_size": 14.8}, "rev-vdW-DF2 against r²SCAN+rVV10": {"on_each_member's_sign": {"agree": 3, "disagree": 0}, "on_each_pair's_order": {"agree": 3, "disagree": 0}, "mean_difference": -0.0267, "mean_absolute_difference_as_percent_of_the_mean_size": 3.2, "mean_absolute_difference_in_changes_between_members_as_percent_of_their_mean_size": 19.7}, "ωB97M-V against r²SCAN+rVV10": {"on_each_member's_sign": {"agree": 3, "disagree": 0}, "on_each_pair's_order": {"agree": 3, "disagree": 0}, "mean_difference": 0.0933, "mean_absolute_difference_as_percent_of_the_mean_size": 6.9, "mean_absolute_difference_in_changes_between_members_as_percent_of_their_mean_size": 31.1}, "RPBE against r²SCAN+rVV10": {"on_each_member's_sign": {"agree": 3, "disagree": 0}, "on_each_pair's_order": {"agree": 2, "disagree": 1}, "mean_difference": 0.257, "mean_absolute_difference_as_percent_of_the_mean_size": 17.6, "mean_absolute_difference_in_changes_between_members_as_percent_of_their_mean_size": 37.7}, "CCSD(T) on a cluster against r²SCAN+rVV10": {"on_each_member's_sign": {"agree": 2, "disagree": 0}, "on_each_pair's_order": {"agree": 1, "disagree": 0}, "mean_difference": 0.135, "mean_absolute_difference_as_percent_of_the_mean_size": 9.0, "mean_absolute_difference_in_changes_between_members_as_percent_of_their_mean_size": 24.6}}}, {"quantity": "the reaction energy, in eV", "methods_and_checks": [{"for": ["0"], "about": "Plane-wave PAW DFT on slabs in the DFT code, with no zero-point terms. A learned potential proposed the structures, r²SCAN+rVV10 converged them, and any other method is a single point on those. This sort of step missed our check against measurements. Against 4 measured apparent activation energies, of silanes with silica's OH and of water with Al–CH₃, with zero-point terms added, r²SCAN+rVV10 was off by 0.27 eV on average (31% of their mean size), and too low in 2. On the same structures the error was 0.26 eV (30%) in HSE06-D3(BJ), 0.28 eV (33%) in rev-vdW-DF2, 0.48 eV (56%) in RPBE. Of 5 differences over 0.3 eV between those cases, r²SCAN+rVV10 had the right sign in 3, and was off by 0.45 eV (55%) on average. One reference was measured in supercritical CO₂, and one is our slope through two measured rates. No barrier of a metal precursor, or on a nitride, was checked. As a rough test of energies, one molecule's ligand exchanges in r²SCAN+rVV10 released this share of a whole cycle's measured heat, which includes the film's condensation: 72% for Al₂O₃. RPBE has no dispersion term, so can put a state that dispersion binds, as it does a large adsorbed molecule, far too high. The methods' agreement is therefore also counted without it."}, {"for": ["1", "2"], "about": "Plane-wave PAW DFT on slabs in the DFT code, with no zero-point terms. A learned potential proposed the structures, r²SCAN+rVV10 converged them, and any other method is a single point on those. This sort of step missed our check against measurements. Against 4 measured apparent activation energies, of silanes with silica's OH and of water with Al–CH₃, with zero-point terms added, r²SCAN+rVV10 was off by 0.27 eV on average (31% of their mean size), and too low in 2. On the same structures the error was 0.26 eV (30%) in HSE06-D3(BJ), 0.28 eV (33%) in rev-vdW-DF2, 0.48 eV (56%) in RPBE. Of 5 differences over 0.3 eV between those cases, r²SCAN+rVV10 had the right sign in 3, and was off by 0.45 eV (55%) on average. One reference was measured in supercritical CO₂, and one is our slope through two measured rates. No barrier of a metal precursor, or on a nitride, was checked. As a rough test of energies, one molecule's ligand exchanges in r²SCAN+rVV10 released this share of a whole cycle's measured heat, which includes the film's condensation: 72% for Al₂O₃. RPBE has no dispersion term, so can put a state that dispersion binds, as it does a large adsorbed molecule, far too high. The methods' agreement is therefore also counted without it. A value “on a cluster” is a hybrid's on the slab, corrected to the named method on a cluster that is cut from it, and so isn't independent of that hybrid's."}], "members": [{"member": "0", "note": "In RPBE another of its products lies lower. It lies at whichever site of one amorphous patch its own search chose, so a difference from another member can be that of their sites.", "r²SCAN+rVV10": -1.05, "HSE06-D3(BJ)": -1.16, "rev-vdW-DF2": -0.97, "RPBE": -0.08, "ωB97M-V": -1.08}, {"member": "1", "note": "Its first exchange was kept to paired silanols, and so may be at another site than that exchange's own record has. It lies at whichever site of one amorphous patch its own search chose, so a difference from another member can be that of their sites.", "r²SCAN+rVV10": 0.77, "HSE06-D3(BJ)": 0.79, "rev-vdW-DF2": 0.74, "RPBE": 0.18, "ωB97M-V": 0.73}, {"member": "2", "note": "Its own record lists a doubt. Its step draws two distant sites together, and its energies may be far lower at a closer pair. Its first exchange was kept to paired silanols, and so may be at another site than that exchange's own record has. It lies at whichever site of one amorphous patch its own search chose, so a difference from another member can be that of their sites.", "r²SCAN+rVV10": 1.58, "HSE06-D3(BJ)": 1.59, "rev-vdW-DF2": 1.46, "RPBE": 1.04, "ωB97M-V": 1.54}], "agreement": {"margin": 0.03, "all methods but RPBE": {"on_each_member's_sign": {"agree": 3, "disagree": 0}, "on_each_pair's_order": {"agree": 3, "disagree": 0}}, "all methods": {"on_each_member's_sign": {"agree": 3, "disagree": 0}, "on_each_pair's_order": {"agree": 3, "disagree": 0}}, "HSE06-D3(BJ) against r²SCAN+rVV10": {"on_each_member's_sign": {"agree": 3, "disagree": 0}, "on_each_pair's_order": {"agree": 3, "disagree": 0}, "mean_difference": -0.0267, "mean_absolute_difference_as_percent_of_the_mean_size": 4.1, "mean_absolute_difference_in_changes_between_members_as_percent_of_their_mean_size": 4.9}, "rev-vdW-DF2 against r²SCAN+rVV10": {"on_each_member's_sign": {"agree": 3, "disagree": 0}, "on_each_pair's_order": {"agree": 3, "disagree": 0}, "mean_difference": -0.0233, "mean_absolute_difference_as_percent_of_the_mean_size": 6.8, "mean_absolute_difference_in_changes_between_members_as_percent_of_their_mean_size": 7.6}, "ωB97M-V against r²SCAN+rVV10": {"on_each_member's_sign": {"agree": 3, "disagree": 0}, "on_each_pair's_order": {"agree": 3, "disagree": 0}, "mean_difference": -0.0367, "mean_absolute_difference_as_percent_of_the_mean_size": 3.2, "mean_absolute_difference_in_changes_between_members_as_percent_of_their_mean_size": 0.4}, "RPBE against r²SCAN+rVV10": {"on_each_member's_sign": {"agree": 3, "disagree": 0}, "on_each_pair's_order": {"agree": 3, "disagree": 0}, "mean_difference": -0.0533, "mean_absolute_difference_as_percent_of_the_mean_size": 61.8, "mean_absolute_difference_in_changes_between_members_as_percent_of_their_mean_size": 59.3}}}]}